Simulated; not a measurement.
{"formula": "Cs2GeCl6", "space_group": "Fm-3m", "property": "point defect", "of": {"defect": "Ge vacancy"}, "method": {"name": "HSE06 supercell at one k-point, with the atoms held where r²SCAN+rVV10 left them after a search in PBEsol, and corrected for its size", "program": "VASP 6.6.1, with our DFT code for the band gap and the permittivities, and pydefect 0.10.1 for the correction", "known_error": "This sort of defect wasn't checked systematically, but donors' levels deeper than 0.1 eV were 0.3 eV from measured ones on average, and anion vacancies' 0.5 eV; it binds localised holes less deeply than our study in r²SCAN, by up to 2 eV in the widest gaps."}, "notes": ["Charges from +2 to −4 were calculated, in a supercell of 54 atoms whose images lie 12.4 Å apart. There, at one mean-value k-point, away from Γ, VASP relaxed 39 defect structures with PBEsol, and then, with r²SCAN+rVV10, the best at each charge that the defect held. A relaxation stops, often at its first step in the second functional, once it is predicted to gain under 4 meV more in the first or 8 meV in the second, and that gain is counted. One that runs out of steps may have up to 50 meV left. The size correction (after Kumagai and Oba) uses a static permittivity of 5.0.", "VASP then ran HSE06 on six of the defect's structures and on the perfect cell, with the atoms held. Those are the states that were stable in r²SCAN or might become so, and the hybrid hasn't tested any other charge. The valence-band top is the perfect cell's highest level, moved by r²SCAN's step from its k-point to the true top, and the gap of 3.5 eV is HSE06's by our DFT code.", "The remaining notes are on the crystal's structure and ground state.", "The gap of a halide in r²SCAN+rVV10 is typically 25 to 35% too narrow, by our tests."], "caution": "Some of these results are doubtful; see the notes after them.", "values": {"stable_charges": null, "transition_levels": null}, "structure": {"cell": {"a": 10.147}, "sites": [["Cs", "8c", 0.25, 0.25, 0.25], ["Ge", "4a", 0, 0, 0], ["Cl", "24e", 0.2281, 0, 0]], "relaxed_in": "r²SCAN+rVV10", "starting_structure": "a measured one from the Crystallography Open Database"}, "ground_state": {"method": "r²SCAN+rVV10", "program": "our DFT code", "energy_above_hull_meV_per_atom": 0, "magnetic_order": "none"}, "notes_on_the_results": {"notes": ["Its levels in HSE06 aren't settled, since not every run finished soundly.", "Counting from the valence-band top, the study from r²SCAN+rVV10's energies, in the same gap, has (+2/+1) at 0.77 eV; (+1/0) at 0.93 eV; (0/−1) unsettled at 1.96 eV; (−1/−2) at 3.03 eV. That study's energy at a charge of −1 isn't plain r²SCAN's, whose self-interaction tends to spread a carrier. The trapped hole's energy is taken from its orbital, as calculated in the same structure without that carrier.", "These further numbers aren't settled. By HSE06's own states, at +2, +1, 0, −1 and −2, (+2/+1) lies 1.04 eV above the valence-band top, (+1/0) lies 1.29 eV above the valence-band top, (0/−1) lies 1.25 eV below the conduction-band bottom and (−1/−2) lies 0.69 eV below the conduction-band bottom."]}, "run_times": {"this_property": ["Our DFT code, r²SCAN single point, 2 runs (9 atoms): 6 s (4×4×4 k-mesh) and 7 s (6×6×6 k-mesh) on 4 vCPUs (AMD EPYC).", "Our DFT code, r²SCAN single point with band energies, 2 runs (9 atoms, 4×4×4 k-mesh): 6 s (bands at 20 k-points) and 6 s (bands at 2 k-points) on 4 vCPUs (AMD EPYC).", "Our DFT code, HSE06 single point (9 atoms, 4×4×4 k-mesh): 11 s on 16 vCPUs (AMD EPYC).", "Our DFT code, r²SCAN single point with band energies (9 atoms, 4×4×4 k-mesh, bands at 4 k-points): 7 s on 4 vCPUs (Intel Xeon).", "Our DFT code, r²SCAN DFPT Γ-point phonons, permittivity and Born charges with their ground state (9 atoms, 4×4×4 k-mesh, further k-points of its own for the field's response): 11 s on 16 vCPUs (AMD EPYC).", "pydefect, finite-size charge corrections, 52 runs: 1 to 3 s each on 4 vCPUs, summing to 1.8 min.", "Its runs, timed or not, include those on the perfect crystal, and the semilocal search for the defect's structures."]}}